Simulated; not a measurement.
{"formula": "CaMnBi2", "space_group": "P4/nmm", "property": "dilute substitutional solute", "of": {"solute": "Cu"}, "method": {"name": "r²SCAN+rVV10 supercell, relaxed in a fixed cell and corrected for its strain", "program": "dft", "known_error": "In pure non-magnetic metals, plain r²SCAN missed 22 measured heats of solution by 0.13 eV on average and up to 0.5, 32 changes of volume by 0.6 Å³ and up to 3.8, with transition metals' the worst, and 18 bindings with a vacancy by 0.07 eV and up to 0.2, and all three heats at saturation were 0.3 to 0.7 eV too high; no compound was checked; no magnet was checked in this functional."}, "notes": ["One atom of Cu took the place of one of Mn or Bi or Ca in an antiferromagnetic supercell of 48 atoms that repeats every 10.0 Å, and the atoms were relaxed in the fixed cell. Each of four unlike sites was calculated.", "An element's sites are numbered in the order in which the structure lists them.", "The values leave out spin–orbit coupling.", "The remaining notes are on the crystal's structure and ground state.", "r²SCAN+rVV10 can give a metal moments that are too large, or that the real one lacks, and can choose the wrong order."], "structure": {"origin_choice": 2, "cell": {"a": 4.472, "c": 11.052}, "sites": [["Ca", "2c", 0.25, 0.25, 0.2696], ["Mn", "2a", 0.75, 0.25, 0], ["Bi", "2b", 0.75, 0.25, 0.5], ["Bi", "2c", 0.25, 0.25, 0.8404]], "relaxed_in": "r²SCAN+rVV10", "starting_structure": "a measured one from the Crystallography Open Database"}, "values": {"replaces": "Mn", "heat_of_solution_from_its_element_eV": 0.41, "chemical_potential_of_the_replaced_atom_for_that_heat_from_its_element_eV": -0.15, "heat_of_solution_at_saturation_eV": 0.48, "change_of_volume_Å3_per_solute_atom": -7.2}, "ground_state": {"method": "r²SCAN+rVV10", "program": "dft", "energy_above_hull_meV_per_atom": 0, "magnetic_order": "antiferromagnetic"}, "notes_on_the_results": {"notes": ["Its heat of solution on Mn is 0.41 eV, counted from fcc Cu (space group Fm-3m). That is for the growth of the host that favours the solute most, with a chemical potential, counted from the element at 0 K, of −0.15 eV for Mn, in equilibrium with solid CaBi₂ from the Materials Project. The heat would be 0.68 eV on Bi1, 1.68 eV on Ca and 2.20 eV on Bi2, in the growth that favours each. So those differences needn't be site preferences. The Cu prefers the site of Mn to that of Bi1 by 0.38 eV where the host is grown poorest in Mn, the site of Mn to that of Bi1 by 0.11 eV where it is poorest in Bi, and the site of Mn to that of Bi1 by 0.34 eV where it is poorest in Ca. At saturation the heat on Mn is 0.48 eV, with chemical potentials, counted from the elements at 0 K, of −0.07 eV for Cu and −0.15 eV for Mn, in equilibrium with solid CaBi₂ from the Materials Project and solid Mn₂Cu from our own calculations. That heat depends on how stable solid Mn₂Cu really is, for which only a predicted structure was used. The higher the heat at saturation, the less dissolves.", "With the Cu on Mn, relaxing moves the nearest atoms: 4 Bi by 0.02 Å inwards; 4 Mn by 0.02 Å inwards. The Cu stays on the site, and as nearest neighbours has 4 Bi at 2.83 Å and 4 Mn at 3.14 Å. By the cell's stress and the host's bulk modulus, each atom of Cu would shrink the crystal by 7.2 Å³, or 26% of a mean atom's volume. The Cu itself has next to no moment. The cell has a net moment of 4.82 μB.", "On Bi1 the Cu would change the volume by −20.9 Å³, and has 4 Bi at 2.72 to 2.87 Å and 4 Ca at 3.46 to 3.49 Å. On Ca it would change the volume by +0.8 Å³, ends 1.19 Å off the site, and has 4 Bi at 2.67 to 2.72 Å. On Bi2 it would change the volume by −12.5 Å³, and has 4 Mn at 2.54 Å and 4 Ca at 3.40 Å.", "No site between the atoms was calculated. Each cell was relaxed again after the Cu had been pushed 0.3 Å off its place, so that no symmetry could hold it. That gained no more than 0.02 eV. A lower form may still have been missed. Zero-point motion and the entropy of vibrations are left out.", "The remaining notes are on the crystal's structure and ground state.", "Spin–orbit coupling takes the ground state's density of states at the Fermi level from 0.23 to 0.31 per eV per atom."]}, "run_times": {"this_property": ["Choice of a supercell: 2 s on 16 vCPUs (Intel Xeon).", "r²SCAN+rVV10 single point, 21 runs (spin-polarised): from 57 s (48 atoms, 12 k-points) to 21 min (48 atoms, 120 k-points) on 16 vCPUs, summing to 2.7 h.", "r²SCAN+rVV10 relaxation in a fixed cell, 13 runs (48 atoms, 12 k-points, spin-polarised): from 2.3 min (5 steps) to 10 min (13 steps) on 16 vCPUs (Intel Xeon), summing to 55 min.", "Together these used 58 vCPU-hours.", "Its runs, timed or not, include those on the perfect crystal, but not any shared ones behind its elements' energies and its competing phases."]}}